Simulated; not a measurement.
{"formula": "Ba2SmSbO6", "space_group": "Fm-3m", "property": "Seebeck coefficient against doping and temperature", "of": {"carriers": "holes"}, "method": {"name": "Boltzmann equation at a constant relaxation time, on r²SCAN's bands with spin–orbit coupling", "program": "VASP 6.6.1 and BoltzTraP2 26.3.1", "known_error": "In our only tests with gaps over 1 eV in r²SCAN, on three oxides and TiCoSb, whose gaps reach 2.2 eV, it fell short of all 14 measured coefficients, typically by a third."}, "notes": ["The bands are VASP's, with its own PAW files, since our DFT code can't give spin–orbit coupling with the PAW files that we made to hold 4f in the core. So their gap without the coupling can differ from the ground state's.", "BoltzTraP2 interpolated the bands from 65 k-points that symmetry leaves distinct, and misses further points near the edges by about 1 meV.", "Each mass is that of one parabolic band with as many holes and the same conductivity or Seebeck coefficient.", "While one sign of carrier conducts, the coefficient depends on how the relaxation time changes with energy, and not on its length. The second set of values has scattering in proportion to the density of states, which in doped crystals missed measurements by more, nearly always falling short, and sometimes had the wrong sign.", "Doping only moves the Fermi level in the static crystal's bands, which is crude at 10²¹ per cm³. Phonon drag and polarons are left out, and whether the crystal can be so doped or so heated isn't calculated.", "The remaining notes are on the crystal's structure and ground state.", "Sm is calculated as trivalent, with its 4f electrons held in the core, so their moment and levels are left out. Its PAW file is pslibrary's, regenerated with an added f projector that was set by agreement with VASP.", "Sm's empty 4f level may really lie below the conduction band, and narrow the gap.", "The gap in r²SCAN is usually too narrow, unless a real 4f level lies inside it.", "The ground state's values with spin–orbit coupling are our DFT code's without it, plus the changes that VASP finds in r²SCAN, since our DFT code can't add it with our PAW files that hold 4f electrons in the core."], "caution": "Some of these results are doubtful; see the notes after them.", "structure": {"cell": {"a": 8.537}, "sites": [["Ba", "8c", 0.25, 0.25, 0.25], ["Sm", "4a", 0, 0, 0], ["Sb", "4b", 0.5, 0.5, 0.5], ["O", "24e", 0.267, 0, 0]], "relaxed_in": "r²SCAN", "starting_structure": "a measured one from the Crystallography Open Database"}, "values": {"net_doping_per_cm3": [1e+18, 1e+19, 1e+20, 1e+21], "seebeck_coefficient_microvolt_per_K": {"300 K": [755, 557, 360, 172], "600 K": [826, 628, 429, 232], "900 K": [859, 661, 463, 264]}, "seebeck_coefficient_with_scattering_by_density_of_states_microvolt_per_K": {"300 K": [696, 498, 306, 145], "600 K": [800, 601, 404, 214], "900 K": [840, 642, 444, 248]}, "conductivity_over_relaxation_time_1e18_per_ohm_m_s": {"300 K": [0.012, 0.12, 1.2, 12], "600 K": [0.011, 0.11, 1.1, 11], "900 K": [0.01, 0.1, 1.0, 10]}, "fermi_level_below_the_valence_band_top_eV": {"300 K": [-0.16, -0.1, -0.04, 0.04], "600 K": [-0.37, -0.25, -0.13, 0.0], "900 K": [-0.6, -0.43, -0.25, -0.06]}, "conductivity_mass_in_electron_masses": {"300 K": [2.4, 2.4, 2.4, 2.4], "600 K": [2.5, 2.5, 2.5, 2.6], "900 K": [2.7, 2.7, 2.8, 2.8]}, "seebeck_mass_in_electron_masses": {"300 K": [7.6, 7.6, 7.6, 7.5], "600 K": [6.6, 6.6, 6.5, 6.3], "900 K": [5.7, 5.7, 5.7, 5.5]}, "highest_power_factor_over_relaxation_time_1e10_W_per_m_K2_s": {"300 K": 34, "600 K": 59, "900 K": 71}, "doping_at_that_power_factor_per_cm3": {"300 K": 1e+21, "600 K": 1e+21, "900 K": 1e+21}, "seebeck_coefficient_at_that_power_factor_microvolt_per_K": {"300 K": 172, "600 K": 232, "900 K": 264}, "gap_of_these_bands_eV": 4.77}, "ground_state": {"method": "r²SCAN", "program": "our DFT code", "energy_above_hull_meV_per_atom": 0, "magnetic_order_without_4f_moments": "none"}, "notes_on_the_results": {"notes": ["The bands have a gap of 4.77 eV, against a gap of 4.78 eV without spin–orbit coupling. The 4f electrons of Sm are held in the core. That leaves out their moments, which would scatter the carriers, and their levels, which may lie in the gap and trap them.", "Within 0.3 eV of their top, the valence bands have maxima at Γ (one valley, shared by 2 bands) and at Γ (one valley, 0.02 eV lower).", "The highest power factor is sought among the dopings of 10¹⁷ to 10²¹ per cm³ that give the coefficient the carriers' own sign, and leave the Fermi level within 0.5 eV of the gap. At 300, 600 and 900 K it is still rising at one of those limits."]}, "run_times": {"this_property": ["VASP, r²SCAN single point, 2 runs (10 atoms): 34 s (3×3×3 k-mesh, light settings) and 61 s (5×5×5 k-mesh) on 4 vCPUs (Intel Xeon).", "VASP, r²SCAN single point with band energies (10 atoms, 4×4×4 k-mesh, bands at 34 k-points): 4.2 min on 4 vCPUs (AMD EPYC).", "VASP, r²SCAN+SOC single point with band energies, 3 runs (10 atoms, 4×4×4 k-mesh): from 5.2 min (bands at 16 k-points) to 29 min (bands at 10 k-points) on 16 vCPUs, summing to 42 min.", "BoltzTraP2, band interpolation and Boltzmann transport (10 atoms, 30 bands, 65 irreducible k-points): 10 s on 4 vCPUs (Intel Xeon).", "BoltzTraP2, band interpolation and search for valleys (10 atoms, 30 bands, 65 irreducible k-points): 3 s on 4 vCPUs (Intel Xeon).", "Together these used 12 vCPU-hours."]}}